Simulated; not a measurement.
{"formula": "Y5BiSe5", "space_group": "C2/m", "property": "band gap", "method": {"name": "HSE06, without phonons or spin–orbit coupling, but for the values that name the coupling", "program": "dft", "known_error": "In our tests HSE06 closed several narrow gaps, of up to 0.3 eV, and an optical one of 0.75 eV. A zero can also be false where the real crystal has a lower symmetry."}, "notes": ["The calculation keeps the crystal's symmetry, so it could miss a gap that needs orbitals or charges to order, or atoms to pair."], "values": {"band_gap_eV": 0.0, "band_gap_with_spin_orbit_eV": 0.0}, "structure": {"cell": {"a": 12.967, "b": 5.857, "c": 8.262, "beta": 108.21}, "sites": [["Y", "2a", 0, 0, 0], ["Y", "4i", 0.3302, 0, 0.6531], ["Y", "4i", 0.3326, 0, 0.181], ["Bi", "2b", 0, 0.5, 0], ["Se", "2d", 0, 0.5, 0.5], ["Se", "4i", 0.1627, 0, 0.3352], ["Se", "4i", 0.1711, 0, 0.8384]], "relaxed_in": "r²SCAN+rVV10", "starting_structure": "a calculated one from the Alexandria database"}, "ground_state": {"method": "r²SCAN+rVV10", "program": "dft", "energy_above_hull_meV_per_atom": 53, "band_gap_eV": 0.0, "band_gap_with_spin_orbit_eV": 0.0, "magnetic_order": "none"}, "notes_on_the_results": {"notes": ["When HSE06 is made self-consistent with spin–orbit coupling, there is still no gap."]}, "run_times": {"this_property": ["HSE06 single point with band energies (11 atoms, 50 k-points, bands at 9 k-points): 36 s on 16 vCPUs (AMD EPYC).", "r²SCAN+SOC single point with band energies (11 atoms, 108 k-points, with a search for the band edges over many further k-points): 24 s on 16 vCPUs (AMD EPYC).", "HSE06+SOC single point with band energies (11 atoms, 50 k-points, bands at 4 k-points): 3.1 min on 32 vCPUs (AMD EPYC).", "r²SCAN single point (11 atoms, 36 k-points): 10 s on 4 vCPUs (AMD EPYC).", "r²SCAN single point (11 atoms, 288 k-points): 13 s on 16 vCPUs (AMD EPYC).", "r²SCAN single point with band energies (11 atoms, 180 k-points, bands at 252 k-points): 20 s on 16 vCPUs (AMD EPYC).", "Together these used 2.1 vCPU-hours."]}}